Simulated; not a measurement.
{"formula": "RbKWS4", "space_group": "P2_1/m", "property": "relaxed structure and formation energy", "method": {"name": "r²SCAN+rVV10", "program": "dft"}, "notes": ["The values with spin–orbit coupling rest on a further run, with no atom moved. All the others leave it out.", "The hull is built from a list of measured and predicted phases of these elements, in the same method. Most of those were relaxed by a learned potential and then loosely by DFT, which in a few left the potential's cell as it was.", "In our tests the cohesive energies of 22 transition metals missed by 0.4 eV per atom on average, and a compound carries its elements' errors in proportion.", "A label such as S1 counts that element's sites, in the structure's order.", "The formation energy is relative to bcc Rb, bcc K, bcc W and orthorhombic S₈.", "Our list of phases has no other structure of this formula, so none was compared.", "The gap in r²SCAN+rVV10 is typically 20 to 30% too narrow, by our tests."], "structure": {"cell": {"a": 6.486, "b": 6.897, "c": 9.627, "beta": 111.09}, "sites": [["Rb", "2e", 0.1298, 0.25, 0.392], ["K", "2e", 0.3007, 0.25, 0.9882], ["W", "2e", 0.6687, 0.25, 0.7758], ["S", "2e", 0.8266, 0.25, 0.0211], ["S", "2e", 0.9178, 0.25, 0.6706], ["S", "4f", 0.4574, -0.0053, 0.7055]], "relaxed_in": "r²SCAN+rVV10", "before_relaxation": {"source": "a calculated one from the Alexandria database", "space_group": "P2_1/m", "cell": {"a": 6.984, "b": 7.09, "c": 9.634, "beta": 109.1}, "sites": [["Rb", "2e", 0.1795, 0.25, 0.4126], ["K", "2e", 0.2885, 0.25, 0.9711], ["W", "2e", 0.6916, 0.25, 0.7878], ["S", "2e", 0.8459, 0.25, 0.028], ["S", "2e", 0.9126, 0.25, 0.667], ["S", "4f", 0.4932, 0.0003, 0.7271]]}}, "values": {"formation_energy_eV_per_atom": -1.15, "energy_above_hull_meV_per_atom": 1, "cohesive_energy_eV_per_atom": 4.36, "band_gap_eV": 2.23, "gap_is_direct": false, "least_direct_gap_eV": 2.26, "density_g_per_cm3": 3.61, "volume_Å3_per_atom": 28.7, "magnetic_order": "none", "formation_energy_with_spin_orbit_eV_per_atom": -1.143, "band_gap_with_spin_orbit_eV": 2.22, "least_direct_gap_with_spin_orbit_eV": 2.25, "dimensions_of_bonding": 3, "is_polar": false, "nearest_neighbours_Å": {"W–S": 2.18, "K–S": 3.17, "Rb–S": 3.4}, "neighbours": {"Rb": "10 S at 3.40 to 3.96 Å", "K": "9 S at 3.17 to 3.68 Å and 1 W at 3.66 Å", "W": "4 S (2 at 2.18, 1 at 2.19 and 1 at 2.21 Å) [WS₄ tetrahedron]", "S1": "1 W at 2.21 Å, 4 K (1 at 3.20, 1 at 3.31 and 2 at 3.54 Å) and 1 Rb at 3.40 Å", "S2": "1 W at 2.19 Å, 1 K at 3.17 Å and 3 Rb (1 at 3.43 and 2 at 3.50 Å)", "S3": "1 W at 2.18 Å, 2 K at 3.27 and 3.68 Å and 3 Rb (1 at 3.48, 1 at 3.56 and 1 at 3.96 Å)"}, "lowest_mixture_of_other_formulas": [{"formula": "K2WS4", "space_group": "Pnma", "share_of_atoms": 0.5, "formation_energy_eV_per_atom": -1.136, "structure_is_from": "the Materials Project"}, {"formula": "Rb2WS4", "space_group": "Pnma", "share_of_atoms": 0.5, "formation_energy_eV_per_atom": -1.167, "structure_is_from": "the Materials Project"}], "energy_above_that_mixture_meV_per_atom": 1}, "notes_on_the_results": {"notes": ["DFT reaches this structure both by itself and after a learned potential has taken the relaxation's first steps. No distortion of lower symmetry was looked for, except any that an order of spins or orbitals brings, so the crystal may be unstable against one.", "No moments survive from a start with parallel spins.", "The band gap is indirect, from the zone-boundary point k = (0.5, 0, 0) to a point near k = (0.17, 0, −0.23). The least direct gap lies at a point near k = (0.45, 0, −0.38). Here k is in the reciprocal axes of the conventional cell."], "on_the_method": {"known_error": "On compounds with a large volume per atom in our tests, it missed measured formation enthalpies by 0.06 eV per atom and volumes by 1.7% on average. Its competing phases and elements may have used any of our builds. Put on one zero, their energies agreed within 0.13 meV per atom in nine of ten, but about one magnetic run in fifty ended in another state."}}, "run_times": {"relaxation_and_ground_state": ["The learned potential PET-MAD, first guess at the structure, which DFT may not use (14 atoms): 16 s on 4 vCPUs (AMD EPYC).", "r²SCAN+rVV10 single point, 3 runs (14 atoms): from 19 s (18 k-points) to 28 s (24 k-points, spin-polarised) on 4 vCPUs (Intel Xeon), summing to 69 s.", "r²SCAN+rVV10 single point (14 atoms, 96 k-points): 6 s on 16 vCPUs (AMD EPYC).", "r²SCAN+rVV10 relaxation, 3 runs (14 atoms): from 4 s (18 k-points, 2 steps) to 14 s (18 k-points, 6 steps) on 16 vCPUs, summing to 32 s.", "r²SCAN+rVV10 single point with band energies, 3 runs (14 atoms, 24 k-points): from 5 s (bands at 40 k-points) to 15 s (bands at 85 k-points) on 16 vCPUs, summing to 28 s.", "r²SCAN+rVV10 single point with band energies (14 atoms, 24 k-points, bands at 10 k-points): 15 s on 4 vCPUs (Intel Xeon).", "r²SCAN+rVV10+SOC single point with band energies (14 atoms, 18 k-points, bands at 16 k-points): 8 s on 16 vCPUs (AMD EPYC).", "Together these used 26 vCPU-minutes."]}}